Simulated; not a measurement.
{"formula": "Ag2CdGeS4", "space_group": "Pmn2_1", "property": "core-level binding energy in X-ray photoemission", "of": {"line": "Cd 3d5/2"}, "method": {"name": "HSE06 without the valence electrons' spin–orbit coupling, with a core electron taken out of one atom in a supercell of 32 atoms, and the valence electrons relaxed (ΔSCF)", "program": "dft", "known_error": "In our tests without moments, this calculation in HSE06 put 15 measured lines of elements past Ti too low by 0.4 to 2.8 eV, so only differences between one element's crystals should be set against measurements."}, "notes": ["The hole leaves the supercell charged. The DFT code adds 0.37 eV for its periodic images, with the electrons' permittivity of 6.0 to 6.5 that it gives in r²SCAN.", "Counted from the valence band's top, an energy tells as much of that top as of the atom's charge, and a spectrum that is counted from the Fermi level would lie higher.", "The energies are the calculation's own, with no measured line to set their scale. In the supercell, the DFT code's search for a lower state of the electrons was off. Satellites, vibrations and surfaces are left out.", "The remaining notes are on the crystal's structure and ground state.", "r²SCAN puts Cu's and Ag's filled d levels too high, so such a compound's gap is typically 0.6 to 1.1 eV too narrow, and can close."], "structure": {"cell": {"a": 7.79, "b": 7.096, "c": 6.656}, "sites": [["Ag", "4b", 0.242, 0.1725, 0], ["Cd", "2a", 0, 0.3583, 0.4812], ["Ge", "2a", 0, 0.6734, 0.9847], ["S", "2a", 0, 0.3809, 0.8657], ["S", "2a", 0, 0.68, 0.319], ["S", "4b", 0.2317, 0.8308, 0.8778]], "relaxed_in": "r²SCAN", "starting_structure": "a calculated one from the Materials Project"}, "values": {"binding_energy_from_the_valence_band_top_eV": 402.1, "counted_from": "the valence band's top"}, "ground_state": {"method": "r²SCAN", "program": "dft", "energy_above_hull_meV_per_atom": 0, "magnetic_order": "none"}, "notes_on_the_results": {"notes": ["The same calculation in plain r²SCAN gives 404.80 eV. Part of that difference is the core's own, and alike in all of the element's crystals."]}, "run_times": {"this_property": ["HSE06 single point (16 atoms, 32 k-points): 45 s on 16 vCPUs (AMD EPYC).", "r²SCAN DFPT permittivity and Born charges with their ground state (16 atoms, 96 k-points, further k-points of its own for the field's response): 1.7 min on 16 vCPUs (AMD EPYC).", "pydefect, image-charge correction: 1 s on 4 vCPUs (Intel Xeon).", "HSE06 ΔSCF core-level binding energy from a ground state and a spin-polarised core-hole run (32 atoms, 16 k-points): 14 min on 32 vCPUs (AMD EPYC).", "r²SCAN single point (16 atoms, 32 k-points): 14 s on 4 vCPUs (AMD EPYC).", "r²SCAN ΔSCF core-level binding energy from a ground state and a spin-polarised core-hole run (32 atoms, 16 k-points): 71 s on 16 vCPUs (AMD EPYC).", "Together these used 8.3 vCPU-hours."]}}